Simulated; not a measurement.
{"material": "amorphous SiO₂/largely crystalline HfO₂ with an oxide layer of 75% Sm and 25% Ga", "family": "dipole layers between amorphous silica and largely crystalline hafnia", "design": {"dopant": "Sm", "codopant": "Ga", "share": 25}, "added_cations_1e14_per_cm2": {"Ga": 1.81, "Sm": 5.44}, "method": "Learned potentials made this structure. NEP89 quenched the two films, and PET-MAD relaxed them, and then, with every mass set to 25 u, melted the middle of the stack at 5000 K, held it at 3200 K for 4.5 ps, cooled it to 1400 K in 9 ps and then to 100 K, and relaxed it. r²SCAN in our DFT code at 500 eV (PAW, Γ point, dipole correction) then relaxed it for up to 12 steps, towards 0.12 eV/Å. Atoms tagged 0 stayed where the potentials put them, and those tagged 2 moved as one body. The undoped stacks' and crystalline oxides' values were calculated beforehand in our DFT code, with the same PAW files. A threshold shift is the vacuum step of a blank, which is the same stack with a layer of HfO₂, less this stack's. The learned potential is poor for open 4f shells, so it melted Y in place of Sm, and only the DFT relaxation tells the two apart. There Sm is trivalent, with its 4f electrons held in the core, so their levels are left out of the gap.", "check_against_measurements": "This method missed its check: for six elements, differences between mean shifts were 0.32 V off, where 0.25 was allowed and predicting no change gives 0.44. That supports a large change's direction, and not its size. The other quantities are unchecked. No measured shift was compared for Ga. No measured shift was compared for Sm.", "limits": "There is no silicon channel, gate metal or fixed charge, and the layer was put at the interface by hand. The potentials have no explicit long-range electrostatics. PET-MAD's energies favour large dipoles more than r²SCAN's do, so it probably exaggerates differences between layers. The slab's free faces can set its gap. The melt's height is fixed by an assumed volume for each oxide, which the added thickness mostly repeats.", "note": "This is one small glass. Its step scatters from glass to glass by 0.6 to 1.2 V, depending on the layer, so only the mean of many is a prediction. A state's shares are as our DFT code divides it among the atoms, and another division would give other shares.", "caution": "Some of these results are doubtful; see the notes after them.", "zero_of_the_shifts": "The blank only adds HfO₂ to HfO₂, which should shift nothing, yet its vacuum step lies 0.26 ± 0.05 V from that of the stack with no layer, for an unknown cause. So the zero of these shifts is unsure by about that much, and those from the blank were mostly more negative than the measured ones.", "threshold_shift_of_all_cells_V": {"mean": -0.354, "standard_error": 0.072, "cells": 126, "mean_from_the_stack_with_no_layer": -0.102}, "r2SCAN": {"vacuum_step_hafnia_less_silica_eV": -2.067, "slab_gap_eV": 1.301, "highest_filled_state_shares": {"Si": 0.06, "O": 0.94, "Hf": 0.0, "Sm": 0.0, "Ga": 0.0}, "lowest_empty_state_shares": {"Si": 0.0, "O": 0.48, "Hf": 0.31, "Sm": 0.04, "Ga": 0.16}, "threshold_shift_V": 0.663, "largest_force_left_eV_per_angstrom": 0.074, "dopants": {"Ga": {"effective_coordination_number": 4.27, "oxygen_bond_angstrom": 1.889, "share_of_its_oxygens_on_Si": 0.11, "share_of_its_oxygens_on_Hf": 0.89}, "Sm": {"effective_coordination_number": 5.61, "oxygen_bond_angstrom": 2.322, "share_of_its_oxygens_on_Si": 0.41, "share_of_its_oxygens_on_Hf": 0.69}}, "Si_O_Si_bridges": 42, "oxygens_on_one_Si": 12, "O_O_bonds": 0}, "structure_from_the_learned_potentials": {"cell_angstrom": [10.5, 10.5, 29.0], "elements": "Si O Si O O Si Si O Si O O O O Si O Si O O O O Si O Si O O Si Si Si O O O O Si O O Si O O O Si O O O Si O Si O O O O O O O Si Si O O O O O O O Si Si Si O Si O O Si O O O Hf O O O Hf Hf O Hf O O O O O O O O O O Hf O O O Hf O O O Hf O O O O O Hf O O O Hf O Hf O Hf Hf O Hf O O O O O Hf Hf O Hf Hf O O O Hf O Hf Hf O O Hf O O O Hf O Hf Hf O O Sm Sm O O Ga Ga Sm O O O O O O Sm Sm O Sm O", "tags": "00001100011011111111101000011110101011010100110101001100111000000000110012211121221212212221111111212211222122122122121112221111221221122122211111111111111111111111", "positions_angstrom": [[4.75, 7.036, 8.66], [2.42, 5.132, 5.914], [0.911, 1.338, 6.179], [9.968, 1.146, 5.41], [10.245, 9.964, 14.587], [9.061, 5.704, 9.215], [4.015, 5.354, 6.292], [6.361, 6.863, 8.87], [9.177, 10.267, 5.843], [9.846, 7.221, 9.374], [7.45, 3.183, 11.32], [8.077, 5.046, 8.013], [7.514, 2.454, 14.325], [4.265, 1.346, 11.276], [8.202, 5.659, 10.627], [3.348, 6.804, 13.456], [9.86, 0.736, 9.936], [3.157, 8.148, 12.419], [4.572, 1.096, 9.655], [1.774, 8.756, 9.888], [1.535, 4.876, 9.255], [4.184, 5.686, 7.901], [2.604, 7.693, 10.909], [8.884, 2.545, 8.125], [4.571, 6.675, 5.504], [6.017, 2.934, 6.267], [1.333, 4.062, 6.508], [7.12, 1.592, 11.277], [4.445, 7.021, 14.578], [7.17, 5.322, 12.883], [3.14, 0.449, 11.948], [9.097, 10.41, 7.483], [0.169, 3.62, 16.272], [2.568, 8.235, 5.523], [3.966, 2.898, 11.716], [8.727, 3.839, 7.152], [0.15, 1.111, 12.597], [7.12, 1.114, 9.721], [7.56, 3.459, 6.062], [0.654, 6.354, 15.05], [10.188, 4.301, 6.514], [8.287, 0.724, 12.095], [1.618, 2.688, 5.673], [0.97, 7.788, 8.876], [1.752, 6.39, 8.746], [9.805, 0.283, 11.483], [4.386, 8.223, 7.6], [10.191, 2.562, 15.114], [6.209, 0.022, 7.519], [10.102, 9.216, 11.766], [0.701, 8.116, 7.341], [10.209, 9.089, 5.323], [10.397, 4.755, 9.554], [3.928, 4.464, 11.345], [6.171, 10.5, 5.889], [0.667, 1.459, 7.779], [9.937, 6.082, 13.968], [5.45, 4.833, 10.837], [3.91, 7.234, 10.093], [5.818, 1.536, 5.428], [7.659, 10.104, 5.313], [1.819, 3.884, 8.029], [4.148, 8.184, 5.977], [5.887, 1.155, 8.628], [1.2, 8.951, 6.037], [4.926, 4.071, 5.874], [9.696, 1.158, 8.369], [5.078, 9.391, 5.388], [6.564, 2.487, 17.83], [6.975, 4.763, 11.398], [1.77, 10.483, 6.049], [5.759, 2.565, 7.838], [4.319, 7.709, 19.851], [4.346, 2.5, 23.263], [0.346, 9.503, 21.674], [4.238, 6.216, 17.669], [5.031, 0.36, 15.759], [2.954, 7.684, 18.418], [7.012, 7.75, 22.16], [6.723, 6.188, 18.005], [4.349, 5.998, 23.262], [3.203, 0.75, 23.684], [10.16, 10.217, 17.577], [5.645, 7.748, 23.632], [1.342, 6.759, 11.359], [0.348, 6.002, 21.674], [5.597, 9.502, 21.676], [9.714, 8.025, 19.277], [0.393, 4.25, 23.629], [8.122, 2.5, 21.871], [8.125, 6.0, 21.869], [3.494, 0.229, 17.111], [6.813, 7.658, 20.106], [2.044, 9.415, 18.003], [1.008, 2.97, 17.495], [5.383, 5.862, 19.573], [9.637, 0.666, 19.889], [1.637, 0.875, 19.971], [8.453, 4.25, 23.682], [0.349, 6.146, 19.582], [5.594, 2.501, 21.676], [3.205, 7.751, 23.684], [9.034, 5.67, 18.943], [1.605, 7.818, 20.044], [0.343, 2.499, 21.672], [9.598, 2.499, 23.259], [3.202, 4.25, 23.687], [7.182, 9.238, 18.127], [5.644, 4.249, 23.632], [9.601, 9.499, 23.262], [6.708, 0.731, 19.982], [9.597, 5.999, 23.259], [0.396, 0.751, 23.631], [7.834, 4.289, 18.033], [1.761, 4.25, 22.158], [2.875, 9.501, 21.872], [6.412, 9.401, 16.241], [5.597, 5.999, 21.675], [0.393, 7.532, 16.121], [4.332, 0.482, 19.171], [1.162, 4.241, 20.017], [8.455, 0.752, 23.687], [4.348, 9.5, 23.261], [7.011, 0.75, 22.161], [6.764, 7.629, 15.629], [0.447, 9.689, 19.446], [5.593, 9.417, 19.546], [1.72, 6.101, 18.143], [2.872, 2.501, 21.874], [2.875, 5.999, 21.872], [5.251, 2.317, 19.397], [5.645, 0.752, 23.634], [1.761, 0.749, 22.157], [5.472, 6.074, 16.047], [3.62, 5.457, 12.599], [8.123, 9.5, 21.878], [1.763, 7.75, 22.158], [3.895, 2.203, 17.403], [8.454, 7.747, 23.686], [0.395, 7.751, 23.63], [7.01, 4.25, 22.158], [6.755, 4.271, 19.923], [9.048, 1.085, 14.332], [0.34, 2.398, 19.576], [4.333, 4.352, 15.743], [7.876, 0.249, 15.842], [2.957, 4.268, 17.456], [1.732, 10.154, 13.333], [2.64, 4.539, 10.365], [9.085, 2.845, 18.676], [8.073, 7.403, 18.782], [0.534, 9.408, 16.176], [9.843, 7.074, 11.863], [4.643, 8.987, 17.532], [2.199, 10.248, 15.551], [4.248, 4.136, 19.352], [5.749, 1.131, 11.98], [9.308, 4.436, 16.556], [1.129, 4.85, 15.677], [8.278, 0.796, 18.253], [8.329, 4.462, 14.463], [1.898, 6.854, 14.161], [5.643, 2.582, 15.739], [6.862, 4.549, 16.064]]}, "structure_after_r2SCAN": {"cell_angstrom": [10.5, 10.5, 29.0], "elements": "Si O Si O O Si Si O Si O O O O Si O Si O O O O Si O Si O O Si Si Si O O O O Si O O Si O O O Si O O O Si O Si O O O O O O O Si Si O O O O O O O Si Si Si O Si O O Si O O O Hf O O O Hf Hf O Hf O O O O O O O O O O Hf O O O Hf O O O Hf O O O O O Hf O O O Hf O Hf O Hf Hf O Hf O O O O O Hf Hf O Hf Hf O O O Hf O Hf Hf O O Hf O O O Hf O Hf Hf O O Sm Sm O O Ga Ga Sm O O O O O O Sm Sm O Sm O", "tags": "00001100011011111111101000011110101011010100110101001100111000000000110012211121221212212221111111212211222122122122121112221111221221122122211111111111111111111111", "positions_angstrom": [[4.75, 7.036, 8.66], [2.42, 5.132, 5.914], [0.911, 1.338, 6.179], [9.968, 1.146, 5.41], [10.192, 9.818, 14.492], [9.035, 5.729, 9.179], [4.015, 5.354, 6.292], [6.361, 6.863, 8.87], [9.177, 10.267, 5.843], [9.834, 7.233, 9.333], [7.464, 3.223, 11.346], [8.077, 5.046, 8.013], [7.56, 2.326, 14.143], [4.273, 1.35, 11.237], [8.184, 5.643, 10.586], [3.389, 6.789, 13.414], [9.88, 0.779, 9.92], [3.208, 8.113, 12.378], [4.574, 1.089, 9.633], [1.783, 8.756, 9.88], [1.502, 4.875, 9.245], [4.184, 5.686, 7.901], [2.599, 7.668, 10.882], [8.884, 2.545, 8.125], [4.571, 6.675, 5.504], [6.017, 2.934, 6.267], [1.333, 4.062, 6.508], [7.122, 1.631, 11.266], [4.497, 7.032, 14.522], [7.082, 5.409, 12.801], [3.18, 0.409, 11.88], [9.097, 10.41, 7.483], [0.212, 3.516, 16.116], [2.568, 8.235, 5.523], [3.913, 2.879, 11.696], [8.727, 3.839, 7.152], [0.141, 1.109, 12.563], [7.12, 1.156, 9.716], [7.56, 3.459, 6.062], [0.702, 6.286, 14.981], [10.188, 4.301, 6.514], [8.282, 0.705, 12.034], [1.618, 2.688, 5.673], [0.97, 7.788, 8.876], [1.739, 6.389, 8.753], [9.806, 0.304, 11.435], [4.386, 8.223, 7.6], [10.222, 2.458, 14.98], [6.209, 0.022, 7.519], [10.131, 9.255, 11.702], [0.701, 8.116, 7.341], [10.209, 9.089, 5.323], [10.371, 4.776, 9.543], [3.89, 4.441, 11.312], [6.171, 10.5, 5.889], [0.667, 1.459, 7.779], [10.017, 6.032, 13.887], [5.401, 4.776, 10.769], [3.889, 7.196, 10.082], [5.818, 1.536, 5.428], [7.659, 10.104, 5.313], [1.819, 3.884, 8.029], [4.148, 8.184, 5.977], [5.887, 1.155, 8.628], [1.2, 8.951, 6.037], [4.926, 4.071, 5.874], [9.696, 1.158, 8.369], [5.078, 9.391, 5.388], [6.61, 2.434, 17.68], [6.922, 4.804, 11.322], [1.77, 10.483, 6.049], [5.759, 2.565, 7.838], [4.386, 7.616, 19.726], [4.419, 2.417, 23.097], [0.419, 9.421, 21.509], [4.324, 6.133, 17.541], [5.006, 0.196, 15.589], [3.031, 7.596, 18.28], [7.085, 7.667, 21.994], [6.792, 6.113, 17.84], [4.422, 5.916, 23.096], [3.276, 0.668, 23.519], [10.242, 10.136, 17.445], [5.718, 7.666, 23.466], [1.325, 6.788, 11.382], [0.421, 5.919, 21.508], [5.669, 9.42, 21.51], [9.776, 7.958, 19.138], [0.466, 4.167, 23.463], [8.195, 2.417, 21.705], [8.197, 5.918, 21.703], [3.531, 0.118, 16.986], [6.894, 7.569, 19.943], [2.122, 9.323, 17.901], [1.028, 2.83, 17.329], [5.465, 5.777, 19.424], [9.725, 0.595, 19.752], [1.721, 0.801, 19.808], [8.525, 4.168, 23.516], [0.411, 6.073, 19.416], [5.666, 2.418, 21.51], [3.277, 7.668, 23.518], [9.096, 5.62, 18.774], [1.672, 7.725, 19.896], [0.416, 2.416, 21.506], [9.671, 2.416, 23.093], [3.275, 4.168, 23.521], [7.218, 9.104, 17.948], [5.717, 4.166, 23.466], [9.673, 9.416, 23.097], [6.752, 0.636, 19.827], [9.67, 5.916, 23.094], [0.469, 0.668, 23.466], [7.897, 4.216, 17.879], [1.834, 4.168, 21.993], [2.947, 9.418, 21.706], [6.427, 9.269, 16.061], [5.669, 5.917, 21.509], [0.356, 7.424, 16.068], [4.394, 0.365, 19.028], [1.259, 4.166, 19.838], [8.527, 0.669, 23.521], [4.421, 9.418, 23.095], [7.084, 0.668, 21.995], [6.865, 7.518, 15.46], [0.521, 9.607, 19.3], [5.652, 9.31, 19.389], [1.764, 6.061, 17.97], [2.944, 2.418, 21.708], [2.948, 5.916, 21.706], [5.305, 2.21, 19.234], [5.717, 0.669, 23.468], [1.834, 0.667, 21.991], [5.549, 5.983, 15.906], [3.626, 5.424, 12.586], [8.196, 9.418, 21.712], [1.836, 7.667, 21.992], [3.957, 2.078, 17.288], [8.527, 7.665, 23.52], [0.468, 7.669, 23.464], [7.083, 4.167, 21.992], [6.847, 4.215, 19.776], [9.078, 0.98, 14.202], [0.407, 2.318, 19.422], [4.383, 4.306, 15.551], [7.843, 0.156, 15.687], [2.994, 4.174, 17.325], [1.746, 9.999, 13.218], [2.578, 4.537, 10.381], [9.148, 2.818, 18.589], [8.146, 7.331, 18.603], [0.537, 9.287, 16.048], [9.733, 7.089, 11.845], [4.686, 8.874, 17.395], [2.178, 10.153, 15.471], [4.346, 4.044, 19.235], [5.75, 1.183, 11.974], [9.374, 4.347, 16.429], [1.175, 4.753, 15.529], [8.317, 0.728, 18.064], [8.392, 4.384, 14.248], [1.962, 6.884, 14.171], [5.669, 2.448, 15.504], [6.922, 4.459, 15.912]]}, "notes_on_the_results": {"known_limit": "Where our DFT code holds a lanthanide's 4f shell in the core, it uses pslibrary's PAW files with an added f projector. That projector was set by agreement with VASP, so a repeat in VASP isn't wholly independent. "}, "run_times": ["melt and quench of 2 cells with the learned potential PET-MAD, 64 runs (164 atoms): 3,313 to 5,301 s each on 4 vCPUs (AMD EPYC, Intel Xeon).", "r²SCAN relaxation in our DFT code, 128 runs (164 atoms): 157 to 1,051 s each on 16 vCPUs (AMD EPYC, Intel Xeon).", "HSE06 single point in our DFT code, 4 runs (164 atoms): 526 to 1,251 s each on 16 vCPUs (AMD EPYC, Intel Xeon)."]}